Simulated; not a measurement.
{"material": "AlN with Ca on 8.33% of the cation sites and Ti on 8.33% of the cation sites, stress-free", "series": ["AlN with 4 X on cation sites and 4 Ti on cation sites, in a cell of 48 formula units, stress-free: the element X changes", "AlN with n Ca on cation sites and n Ti on cation sites, in a cell of 48 formula units, stress-free: the number n changes", "Wurtzites with 4 Ca on cation sites and 4 Ti on cation sites, in a cell of 48 formula units, stress-free: the host changes", "AlN with 4 Ca on cation sites and 4 X on cation sites, in a cell of 48 formula units, stress-free: the element X changes"], "method": "Plane-wave PAW DFT in our DFT code, with static nuclei, in a neutral periodic cell of 48 formula units, Al40Ca4Ti4N48. Structures were searched with the learned potential PET-MAD, which also proposed the steps, and relaxed on r²SCAN+rVV10's forces at the k-point (¼, ¼, ¼). Values in r²SCAN, PBEsol and LDA are each relaxed again in that functional, on its own lattice, and HSE06's are single points on the r²SCAN+rVV10 structures. Energies, gaps and charges are taken on four k-points that include Γ, after a search for lower electronic states, which also tries spin in the main method, and in the others if the gap is narrow. A gap is between the last filled and the first empty level there, a defect's included. The smooth cutoff is centred at 570 eV, or 510 eV in HSE06. The cell's size and c/a are free, and it keeps its hexagonal or cubic shape. The cations are in one fixed quasi-random arrangement. Coordinations are Hoppe's effective ones, with their weighted bond lengths. The layered structure is the wurtzite's own cell, relaxed with each column's mean buckling held at zero, so it needn't be a minimum. Rock salt and zinc blende have a quasi-random arrangement of their own. Two cells' levels are lined up by the mean electrostatic potential at their N atoms. There is no vibrational, surface or interface energy.", "known_errors": ["The checks against measurements give mean differences, for r²SCAN+rVV10 unless another method is named. Our marks were set beforehand. A value's is in brackets, and changes between compositions or stresses have to be within 50% of their size, with 80% going the right way.", "The lattice constant a, against AlScN and GaScN films: 0.8% off on 13 values (mark 1%); the changes are 31% off; 9 of 9 go the right way. This met our marks.", "The ratio c/a, against AlScN, AlBN, GaScN and ZnMgO films: 0.9% off on 20 values (mark 1.5%); the changes are 33% off; 12 of 12 go the right way. This met our marks.", "The HSE06 gap, against AlScN, AlBN, AlYN and ZnMgO films: 12% off on 13 values (mark 10%); the changes are 39% off; 7 of 8 go the right way. This missed our marks.", "The dopant's share past which rock salt is lower than wurtzite, against where it first appears in films: 33% off on 4 values (mark 25%). This missed our marks. It's 49% against 35 to 40% in AlScN, 37% against 58% in ZnMgO, and 19% against 30% in AlCrN.", "Other dopants weren't checked, nor the effects of vacancies or strain.", "VASP's r²SCAN+rVV10 differs by 1% on 7 energies (of 339 meV per formula unit on average).", "In undoped crystals, on 33 energies (of 350 meV per formula unit on average), the differences from the RPA are 3% for r²SCAN+rVV10, 5% for r²SCAN, 9% for PBEsol, 6% for LDA and 4% for HSE06.", "A doped cell's stress-free phases are searched twice, the second time harder. So a lower form may remain.", "Another quasi-random arrangement of the dopants changed 36 energies between phases by 5% on average, and 27 meV per formula unit at most."], "energy_over_the_wurtzite_phase_meV_per_formula_unit": {"layered hexagonal (held flat)": {"r²SCAN+rVV10": 179.9, "r²SCAN": 190.5, "PBEsol": 139.0, "LDA": 132.1, "HSE06": 179.4, "methods_agree_on_the_sign": "yes"}, "rock salt": {"r²SCAN+rVV10": 254.6, "r²SCAN": 298.1, "PBEsol": 163.5, "LDA": 144.8, "HSE06": 257.1, "methods_agree_on_the_sign": "yes"}, "zinc blende": {"r²SCAN+rVV10": 51.7, "r²SCAN": 51.6, "PBEsol": 47.8, "LDA": 49.3, "HSE06": 54.8, "methods_agree_on_the_sign": "yes"}}, "lowest_of_these": {"r²SCAN+rVV10": "wurtzite", "r²SCAN": "wurtzite", "PBEsol": "wurtzite", "LDA": "wurtzite", "HSE06": "wurtzite"}, "changes": {"from": "AlN, stress-free", "the layered hexagonal (held flat) phase's energy over the wurtzite phase's, in meV per formula unit": {"r²SCAN+rVV10": -37.5, "r²SCAN": -36.9, "PBEsol": -45.7, "LDA": -49.1, "HSE06": -36.5, "methods_agree_on_the_sign": "yes"}, "the rock salt phase's energy over the wurtzite phase's, in meV per formula unit": {"r²SCAN+rVV10": -46.3, "r²SCAN": -44.1, "PBEsol": -45.2, "LDA": -49.2, "HSE06": -33.3, "methods_agree_on_the_sign": "yes"}, "the zinc blende phase's energy over the wurtzite phase's, in meV per formula unit": {"r²SCAN+rVV10": 3.8, "r²SCAN": 3.3, "PBEsol": 3.3, "LDA": 4.2, "HSE06": 2.5, "methods_agree_on_the_sign": "yes"}, "the wurtzite phase's gap, in eV": {"r²SCAN+rVV10": -2.9, "r²SCAN": -2.91, "PBEsol": -2.38, "LDA": -2.71, "HSE06": -2.67, "methods_agree_on_the_sign": "yes"}, "the wurtzite phase's last filled and first empty levels, in eV": {"HSE06": [0.75, -1.93]}}, "phases": {"wurtzite": {"search": "PET-MAD relaxed 51 starts, of which 51 kept this phase, and r²SCAN+rVV10 refined 2.", "r²SCAN+rVV10": {"a_A": 3.18, "c_A": 5.02, "c_over_a": 1.579, "mean_u": 0.3855, "least_and_most_buckling_of_a_column_A": [0.31, 0.66], "volume_per_cation_site_A3": 21.98, "by_element": {"Al": {"coordination": 3.9, "bond_A": 1.896, "bader_charge_e": 2.49}, "Ca": {"coordination": 4.0, "bond_A": 2.24, "bader_charge_e": 1.43}, "Ti": {"coordination": 4.0, "bond_A": 1.937, "bader_charge_e": 2.05}, "N": {"coordination": 3.7, "bond_A": 1.905, "bader_charge_e": -2.37}}}, "r²SCAN": {"a_A": 3.184, "c_A": 5.028}, "PBEsol": {"a_A": 3.187, "c_A": 5.02}, "LDA": {"a_A": 3.162, "c_A": 4.976}, "gap_eV": {"r²SCAN+rVV10": 1.99, "r²SCAN": 1.99, "PBEsol": 1.73, "LDA": 1.71, "HSE06": 2.96}}, "layered hexagonal (held flat)": {"r²SCAN+rVV10": {"a_A": 3.361, "c_A": 4.227, "c_over_a": 1.258, "mean_u": 0.5, "least_and_most_buckling_of_a_column_A": [0.0, 0.0], "volume_per_cation_site_A3": 20.68, "by_element": {"Al": {"coordination": 4.5, "bond_A": 1.959, "bader_charge_e": 2.52}, "Ca": {"coordination": 5.0, "bond_A": 2.208, "bader_charge_e": 1.38}, "Ti": {"coordination": 4.8, "bond_A": 1.991, "bader_charge_e": 2.07}, "N": {"coordination": 4.5, "bond_A": 1.971, "bader_charge_e": -2.38}}}, "r²SCAN": {"a_A": 3.366, "c_A": 4.233}, "PBEsol": {"a_A": 3.371, "c_A": 4.223}, "LDA": {"a_A": 3.345, "c_A": 4.182}, "gap_eV": {"r²SCAN+rVV10": 1.49, "r²SCAN": 1.49, "PBEsol": 1.21, "LDA": 1.18, "HSE06": 2.38}, "last_filled_and_first_empty_levels'_shifts_from_the_wurtzite_phase_eV": {"HSE06": [0.62, 0.04]}}, "rock salt": {"search": "PET-MAD relaxed 51 starts, of which 51 kept this phase, and r²SCAN+rVV10 refined 2.", "r²SCAN+rVV10": {"a_A": 4.134, "volume_per_cation_site_A3": 17.67, "by_element": {"Al": {"coordination": 5.8, "bond_A": 2.041, "bader_charge_e": 2.53}, "Ti": {"coordination": 5.8, "bond_A": 2.056, "bader_charge_e": 2.1}, "Ca": {"coordination": 6.0, "bond_A": 2.23, "bader_charge_e": 1.37}, "N": {"coordination": 5.7, "bond_A": 2.052, "bader_charge_e": -2.4}}}, "r²SCAN": {"a_A": 4.14}, "PBEsol": {"a_A": 4.139}, "LDA": {"a_A": 4.104}, "gap_eV": {"r²SCAN+rVV10": 1.61, "r²SCAN": 1.63, "PBEsol": 1.27, "LDA": 1.24, "HSE06": 2.46}, "last_filled_and_first_empty_levels'_shifts_from_the_wurtzite_phase_eV": {"HSE06": [0.3, -0.2]}}, "zinc blende": {"search": "PET-MAD relaxed 51 starts, of which 51 kept this phase, and r²SCAN+rVV10 refined 2.", "r²SCAN+rVV10": {"a_A": 4.452, "volume_per_cation_site_A3": 22.06, "by_element": {"Al": {"coordination": 4.0, "bond_A": 1.9, "bader_charge_e": 2.49}, "Ti": {"coordination": 3.9, "bond_A": 1.922, "bader_charge_e": 2.02}, "Ca": {"coordination": 4.0, "bond_A": 2.24, "bader_charge_e": 1.42}, "N": {"coordination": 3.8, "bond_A": 1.907, "bader_charge_e": -2.36}}}, "r²SCAN": {"a_A": 4.458}, "PBEsol": {"a_A": 4.459}, "LDA": {"a_A": 4.423}, "gap_eV": {"r²SCAN+rVV10": 1.94, "r²SCAN": 1.96, "PBEsol": 1.62, "LDA": 1.62, "HSE06": 2.78}, "last_filled_and_first_empty_levels'_shifts_from_the_wurtzite_phase_eV": {"HSE06": [0.16, -0.02]}}}, "r²SCAN+rVV10_structure_of_the_wurtzite_phase": {"cell_A": [[9.54, 0.0, 0.0], [0.0, 11.016, 0.0], [0.0, 0.0, 10.039]], "fractional_positions": {"Al": "0.0007 0.9988 0.9997; 0.1652 0.2475 0.9964; 0.0015 0.1641 0.2496; 0.1595 0.4079 0.2522; 0.9976 0.9989 0.5016; 0.1632 0.2520 0.5010; 0.9974 0.1664 0.7490; 0.1609 0.4101 0.7471; 0.0047 0.5009 0.9952; 0.1606 0.7528 0.0065; 0.9989 0.6670 0.2563; 0.1607 0.9215 0.2504; 0.9967 0.5015 0.5063; 0.1557 0.7545 0.5009; 0.9984 0.6685 0.7495; 0.1595 0.9179 0.7560; 0.3309 0.9958 0.9961; 0.5007 0.2554 0.0045; 0.3316 0.1712 0.2447; 0.5026 0.4087 0.2506; 0.4999 0.2475 0.4961; 0.3329 0.1579 0.7547; 0.3288 0.4945 0.0176; 0.5002 0.7475 0.0045; 0.5060 0.9247 0.2559; 0.5080 0.7534 0.4999; 0.4990 0.9136 0.7519; 0.8325 0.2554 0.9927; 0.6670 0.1628 0.2558; 0.6710 0.9977 0.5050; 0.8348 0.2466 0.5009; 0.6658 0.1676 0.7434; 0.8373 0.4190 0.7510; 0.6668 0.5013 0.9990; 0.8405 0.7491 0.9957; 0.8347 0.9223 0.2570; 0.6744 0.5014 0.5026; 0.8376 0.7530 0.5045; 0.6758 0.6714 0.7483; 0.8411 0.9148 0.7490", "Ca": "0.3316 0.0071 0.4974; 0.5016 0.4081 0.7475; 0.3319 0.6678 0.7598; 0.6677 0.0048 0.9852", "Ti": "0.3291 0.6693 0.2339; 0.3276 0.4957 0.4820; 0.8373 0.4143 0.2463; 0.6723 0.6701 0.2489", "N": "0.9969 0.0028 0.1896; 0.1612 0.2493 0.1852; 0.9995 0.1659 0.4397; 0.1481 0.4149 0.4373; 0.9995 0.0051 0.6906; 0.1647 0.2454 0.6930; 0.9968 0.1672 0.9403; 0.1692 0.4156 0.9411; 0.0037 0.5021 0.1890; 0.1569 0.7530 0.1967; 0.9953 0.6618 0.4425; 0.1409 0.9076 0.4310; 0.0014 0.4996 0.6949; 0.1435 0.7620 0.6854; 0.0044 0.6631 0.9424; 0.1635 0.9151 0.9497; 0.3331 0.0006 0.1965; 0.5050 0.2463 0.1937; 0.3289 0.2011 0.4251; 0.5137 0.4175 0.4427; 0.3278 0.9935 0.7197; 0.4946 0.2185 0.6760; 0.3350 0.1684 0.9475; 0.4957 0.4240 0.9751; 0.3289 0.4910 0.2136; 0.5054 0.7551 0.1970; 0.3323 0.6740 0.4356; 0.5232 0.9079 0.4376; 0.3071 0.4871 0.6591; 0.5245 0.7564 0.6823; 0.3288 0.6617 0.9962; 0.4774 0.8980 0.9379; 0.6714 0.0017 0.2088; 0.8336 0.2486 0.1895; 0.6704 0.1665 0.4440; 0.8358 0.4145 0.4372; 0.6724 0.9988 0.7013; 0.8350 0.2542 0.6889; 0.6642 0.2015 0.9264; 0.8370 0.4227 0.9454; 0.6677 0.4998 0.1945; 0.8389 0.7528 0.1919; 0.6738 0.6648 0.4368; 0.8350 0.9158 0.4467; 0.6923 0.5126 0.6852; 0.8375 0.7510 0.6914; 0.6686 0.6668 0.9467; 0.8598 0.9029 0.9329"}}, "run_times": ["one phase's search with PET-MAD, and its r²SCAN+rVV10 relaxations in our DFT code, 6 runs (96 atoms): 123 to 290 s each on 8 vCPUs (AMD EPYC).", "one route's r²SCAN+rVV10 relaxations and elastic bands in our DFT code, with starts and steps from PET-MAD (96 atoms): 753 s on 8 vCPUs (AMD EPYC).", "r²SCAN+rVV10 single points in our DFT code, with a search for lower electronic states and Bader charges (96 atoms): 532 s on 16 vCPUs (AMD EPYC).", "the phases, bands and saddle relaxed again in r²SCAN, in our DFT code, with steps from PET-MAD (96 atoms): 320 s on 8 vCPUs (AMD EPYC).", "r²SCAN single points in our DFT code, with a search for lower electronic states (96 atoms): 130 s on 16 vCPUs (AMD EPYC).", "the phases, bands and saddle relaxed again in PBEsol, in our DFT code, with steps from PET-MAD (96 atoms): 343 s on 8 vCPUs (AMD EPYC).", "PBEsol single points in our DFT code, with a search for lower electronic states (96 atoms): 31 s on 16 vCPUs (AMD EPYC).", "the phases, bands and saddle relaxed again in LDA, in our DFT code, with steps from PET-MAD (96 atoms): 309 s on 8 vCPUs (AMD EPYC).", "LDA single points in our DFT code, with a search for lower electronic states (96 atoms): 28 s on 16 vCPUs (AMD EPYC).", "HSE06 single points in our DFT code, with a search for lower electronic states (96 atoms): 2,028 s on 16 vCPUs (Intel Xeon)."]}